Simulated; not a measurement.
{"material": "amorphous Si₂₆Ge₂₅Te₂₅Se₂₄", "family": "selector and phase-change alloys", "design": {"base": "Ge", "second": "Te", "second_percent": 25, "third": "Si", "third_percent": 26, "fourth": "Se", "fourth_percent": 24}, "nominal_atomic_percent": {"Ge": 25.0, "Se": 24.0, "Si": 26.0, "Te": 25.0}, "method": "One cell of this glass, which learned potentials quenched from the melt and DFT then relaxed. One cell's values scatter about the glass's. The melts were cooled under a load, which was chosen to bring six trial glasses near their measured densities. So fast a quench leaves more disorder than a real glass has, and the composition may really crystallise or unmix. VASP then calculated the cells in r²SCAN+rVV10 at one k-point, without spin. A cell counts as relaxed if no force is over 0.15 eV/Å. A learned potential proposes how the ions follow a strain or a field, and directions in which it slides are pinned. That can leave one cell's modulus a fifth too high. The moduli are Voigt's averages, an upper bound. Neighbours are counted within 0.4 Å of the sum of their covalent radii but not across four-membered rings, and their means are over the atoms. The mean bond length averages each kind of bond's median. The formation energy is from the elements' crystals and molecules, whose runs had their own cutoff and k-meshes, with no correction. The electrons' responses are plain r²SCAN's. The spectrum is of independent electrons on a finer mesh, with the empty bands raised by HSE06's shift. Tauc's line is fitted where α is 100,000 to 400,000 per cm. The index is at 1550 nm, from that spectrum alone. The index leaves out the defects' absorption, below the Tauc gap or under 0.25 eV in r²SCAN. A nearly gapless cell's index can be a fifth from the others'.", "check_against_measurements": {"summary": "Against measurements on chalcogenide films and glasses, this method's mean error, and its root-mean-square error in a change, were: density 3% low and 4% (32 cases, and 1 with no value); Young's modulus 14% low and 20% (32 cases); index 7% high and 11% (18 cases); dielectric constant κ 4% high and 24% (8 cases, and 2 with no value); Tauc gap 22% low and 29% (27 cases). Over amorphous materials of all sorts, they were 1% high and 2% for 50 bond lengths, and 1% high and 13% for 53 coordination numbers. Between like materials the Tauc gap did no better than predicting no change. There were too few cases to judge dielectric constant κ. No formation energy or thermal conductivity was compared.", "properties": {"density": {"bar": "met", "least_change_taken_as_resolved": "10%"}, "Young's modulus": {"bar": "missed, with an error in a change of 20%, against a bar of 13% and 44% for predicting no change", "least_change_taken_as_resolved": "22%"}, "refractive index": {"bar": "missed, with an error in a change of 11%, against a bar of 3.5% and 22% for predicting no change", "least_change_taken_as_resolved": "13%"}, "mean bond length": {"bar": "missed, with an error in a change of 2.7% among films, against a bar of 2% and 22% for predicting no change", "least_change_taken_as_resolved": "4%"}, "mean coordination number": {"bar": "missed, with an error in a change of 13% (15% among films), against a bar of 10% and 69% for predicting no change", "least_change_taken_as_resolved": "17%"}}, "failed": {"Tauc gap, between like materials": "an error in a change of 29%, against a bar of 9% and 24% for predicting no change"}}, "atoms_in_the_cell": {"Ge": 25, "Se": 24, "Si": 26, "Te": 25}, "density_g_per_cm3": 4.367, "mean_coordination": 2.98, "mean_bond_length_angstrom": 2.47, "formation_energy_ev_per_atom": -0.059, "static_dielectric_constant": 14.273, "refractive_index": 3.408, "tauc_gap_ev": 0.846, "electronic_dielectric_constant": 9.927, "hse06_gap_between_levels_at_gamma_ev": 1.175, "failures": ["It gave no elastic constants. They came out unstable, which this method's noise can cause."], "structure_from_the_learned_potential": {"cubic_cell_side_angstrom": 14.267, "positions_angstrom": {"Ge": [[0.245, 11.84, 7.452], [10.475, 13.004, 1.372], [9.591, 7.204, 14.047], [4.024, 11.092, 3.121], [8.395, 2.668, 13.059], [10.537, 10.77, 0.268], [6.617, 4.564, 1.321], [3.242, 14.242, 9.351], [4.634, 12.504, 10.88], [8.138, 8.375, 6.494], [7.518, 2.575, 7.019], [1.412, 8.554, 0.979], [1.693, 6.355, 9.458], [13.684, 0.176, 8.629], [4.439, 2.352, 9.641], [6.144, 9.118, 13.675], [8.901, 4.844, 0.28], [10.194, 7.975, 11.738], [7.42, 13.941, 8.3], [10.237, 0.209, 5.574], [3.963, 3.829, 11.65], [13.2, 7.412, 13.027], [11.132, 2.488, 2.711], [12.448, 1.585, 0.783], [14.005, 8.269, 9.485]], "Se": [[6.138, 0.652, 6.544], [12.04, 3.716, 6.4], [12.023, 7.532, 5.663], [2.919, 3.688, 1.34], [5.598, 9.664, 9.107], [1.775, 10.467, 8.991], [0.519, 3.608, 4.312], [1.68, 6.965, 3.028], [2.0, 11.472, 1.912], [0.899, 6.266, 13.756], [1.099, 0.223, 10.63], [5.495, 11.567, 1.345], [0.835, 10.399, 5.516], [7.117, 10.965, 12.254], [7.775, 12.272, 3.708], [10.984, 10.842, 5.046], [4.505, 9.002, 4.097], [0.425, 1.16, 1.473], [10.972, 9.363, 8.589], [12.399, 5.963, 2.267], [4.157, 12.438, 5.046], [5.581, 1.115, 2.944], [1.782, 3.15, 12.462], [9.914, 5.396, 8.101]], "Si": [[7.69, 0.15, 2.755], [3.516, 11.582, 0.128], [9.317, 10.876, 9.192], [11.786, 7.61, 0.699], [6.523, 3.526, 8.994], [8.126, 11.831, 7.43], [6.53, 10.136, 7.075], [10.311, 4.685, 2.26], [13.819, 4.777, 0.745], [8.172, 7.662, 10.53], [0.826, 3.287, 2.074], [12.731, 2.603, 4.514], [9.239, 5.296, 4.309], [6.129, 3.317, 3.422], [8.056, 3.324, 4.763], [7.523, 9.852, 10.344], [2.392, 9.609, 6.966], [11.162, 10.214, 12.203], [8.113, 6.812, 8.321], [9.257, 1.531, 3.857], [0.862, 2.515, 10.471], [9.268, 12.307, 5.447], [10.799, 5.611, 5.995], [3.372, 5.541, 2.633], [10.442, 9.056, 6.376], [4.445, 10.343, 5.96]], "Te": [[8.571, 9.2, 1.093], [12.527, 9.744, 1.712], [12.776, 2.592, 9.789], [12.381, 3.583, 13.366], [3.227, 9.444, 13.086], [12.813, 0.178, 5.3], [4.323, 4.52, 4.73], [5.137, 6.689, 1.293], [3.663, 6.443, 11.186], [7.617, 7.244, 4.225], [6.744, 6.715, 12.339], [8.48, 3.695, 10.569], [2.338, 7.077, 6.975], [5.718, 2.916, 13.658], [2.097, 3.711, 8.553], [13.769, 9.779, 11.995], [12.123, 6.369, 10.894], [9.673, 1.176, 7.98], [1.791, 0.089, 7.078], [8.17, 13.975, 0.354], [12.117, 13.753, 13.657], [6.603, 0.178, 10.717], [5.875, 5.731, 7.985], [3.573, 13.696, 13.102], [10.593, 12.31, 10.835]]}}, "structure_relaxed_by_dft": {"cubic_cell_side_angstrom": 14.263, "positions_angstrom": {"Ge": [[14.174, 11.339, 8.244], [10.604, 13.055, 1.388], [9.6, 7.287, 14.142], [3.996, 11.193, 3.059], [8.67, 2.717, 13.217], [10.614, 10.817, 0.263], [6.674, 4.553, 1.337], [3.259, 14.141, 9.353], [4.689, 12.421, 10.894], [8.102, 8.289, 6.433], [7.569, 2.595, 7.068], [1.535, 8.407, 1.073], [0.857, 6.572, 9.227], [13.827, 14.232, 8.468], [4.58, 2.256, 9.884], [6.036, 8.986, 13.615], [8.973, 4.933, 0.376], [10.131, 7.967, 11.793], [7.391, 13.888, 8.225], [10.284, 0.135, 5.56], [3.322, 4.291, 10.881], [13.21, 7.382, 12.918], [11.162, 2.47, 2.69], [12.44, 1.658, 0.701], [14.247, 9.06, 9.459]], "Se": [[6.117, 0.712, 6.536], [12.042, 3.641, 6.419], [12.057, 7.475, 5.786], [3.025, 3.51, 1.361], [5.554, 9.656, 9.036], [2.139, 10.514, 9.233], [0.536, 3.538, 4.307], [1.606, 6.685, 3.05], [2.047, 11.772, 1.815], [0.956, 6.313, 13.777], [1.102, 0.032, 10.61], [5.553, 11.574, 1.33], [0.582, 10.581, 5.977], [7.042, 10.867, 12.268], [7.794, 12.241, 3.671], [10.952, 10.729, 4.969], [4.216, 9.035, 4.038], [0.404, 1.154, 1.395], [10.84, 9.298, 8.577], [12.461, 6.024, 2.349], [4.163, 12.469, 5.034], [5.623, 1.114, 2.966], [1.69, 3.197, 12.311], [9.83, 5.271, 8.118]], "Si": [[7.714, 0.147, 2.753], [3.603, 11.754, 0.083], [9.244, 10.871, 9.151], [11.865, 7.6, 0.671], [6.607, 3.487, 9.127], [8.084, 11.773, 7.339], [6.486, 10.073, 6.988], [10.417, 4.72, 2.307], [13.886, 4.836, 0.824], [8.121, 7.661, 10.539], [0.898, 3.243, 2.059], [12.746, 2.554, 4.511], [9.302, 5.255, 4.329], [6.184, 3.32, 3.453], [8.12, 3.285, 4.791], [7.473, 9.845, 10.316], [2.376, 9.668, 7.055], [11.098, 10.223, 12.178], [8.097, 6.776, 8.331], [9.301, 1.494, 3.863], [0.841, 2.344, 10.392], [9.282, 12.239, 5.402], [10.806, 5.565, 6.047], [3.393, 5.394, 2.649], [10.399, 8.988, 6.354], [4.365, 10.355, 5.919]], "Te": [[8.612, 9.368, 1.109], [12.753, 9.713, 1.605], [12.761, 2.527, 9.775], [12.374, 3.751, 13.392], [3.261, 9.651, 13.004], [12.858, 0.104, 5.24], [4.373, 4.476, 4.787], [5.088, 6.655, 1.32], [2.941, 6.894, 10.926], [7.615, 7.133, 4.154], [6.499, 6.704, 12.145], [8.682, 3.484, 10.613], [2.293, 7.184, 6.956], [6.039, 2.939, 13.666], [2.3, 3.468, 8.547], [13.72, 9.894, 12.074], [11.991, 6.353, 10.887], [9.682, 1.068, 7.971], [1.936, 0.14, 7.104], [8.297, 13.997, 0.357], [12.085, 13.835, 13.559], [6.711, 0.006, 10.695], [5.827, 5.688, 8.167], [3.819, 13.856, 13.034], [10.527, 12.31, 10.799]]}}, "run_times": ["melt and quench on a learned NEP in LAMMPS, and an anneal on PET-MAD-S 1.6, 6 runs (100 atoms): 806 to 1,260 s each on 4 vCPUs (AMD EPYC, Intel Xeon).", "r²SCAN+rVV10 relaxation in VASP, 6 runs (100 atoms): 324 to 997 s each on 16 vCPUs (AMD EPYC, Intel Xeon).", "r²SCAN response to a field in VASP, 4 runs (100 atoms): 1,270 to 4,344 s each on 16 vCPUs (AMD EPYC, Intel Xeon).", "r²SCAN+rVV10 force constants in VASP, 4 runs (100 atoms): 414 to 634 s each on 16 vCPUs (AMD EPYC, Intel Xeon).", "r²SCAN+rVV10 elastic constants in VASP, 5 runs (100 atoms): 638 to 1,378 s each on 16 vCPUs (AMD EPYC, Intel Xeon).", "HSE06 levels in VASP, 4 runs (100 atoms): 153 to 209 s each on 16 vCPUs (AMD EPYC, Intel Xeon).", "r²SCAN optical spectrum in VASP, 4 runs (100 atoms): 499 to 812 s each on 16 vCPUs (AMD EPYC, Intel Xeon).", "r²SCAN+rVV10 elastic constants in VASP, with no result: 1,738 s on 16 vCPUs (AMD EPYC)."]}